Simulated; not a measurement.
{"material": "amorphous As₃₀Se₅₀Te₂₀", "nominal_atomic_percent": {"As": 30.0, "Se": 50.0, "Te": 20.0}, "how_its_cells_were_made": "A learned potential (a NEP) cooled 6 melts of about 100 atoms (starting temperature 1200 K) at 0.7 K/ps, under 0.3 GPa, and another, PET-MAD, annealed them. VASP, in r²SCAN+rVV10 without spin, then relaxed each glass's atoms and volume at 0 K. The melts were cooled under a load, which was chosen to bring six trial glasses near their measured densities. So fast a quench leaves more disorder than a real glass has, and the composition may really crystallise or unmix.", "cell": "Number 4 of 6. One cell's values scatter about the glass's.", "atoms_in_the_cell": {"As": 30, "Se": 50, "Te": 20}, "structure": {"method": "A learned potential's quench, last relaxed in r²SCAN+rVV10 by our DFT code.", "cubic_cell_side_angstrom": 14.521, "positions_angstrom": {"As": [[8.58, 10.76, 8.36], [14.15, 12.67, 3.26], [10.91, 12.14, 10.81], [4.18, 5.71, 8.06], [14.32, 4.93, 12.01], [6.38, 4.33, 5.89], [3.22, 4.48, 2.15], [2.44, 10.44, 9.03], [0.52, 3.03, 10.55], [2.11, 7.22, 10.36], [9.71, 3.66, 6.28], [13.51, 8.86, 0.48], [12.69, 0.58, 9.51], [14.18, 6.65, 1.53], [3.17, 0.33, 11.86], [10.72, 8.06, 12.84], [8.09, 12.27, 1.13], [2.71, 2.66, 7.45], [6.83, 0.51, 6.79], [6.47, 5.97, 1.05], [2.09, 10.17, 1.9], [3.86, 13.66, 8.02], [11.7, 12.02, 7.29], [7.92, 6.19, 12.52], [5.28, 3.13, 13.52], [0.33, 10.29, 6.45], [6.39, 2.74, 2.71], [11.93, 6.26, 7.02], [8.59, 0.16, 3.89], [6.34, 9.38, 1.61]], "Se": [[5.24, 9.27, 13.96], [0.96, 13.24, 5.07], [3.77, 13.77, 13.93], [11.36, 14.46, 11.41], [0.05, 3.79, 14.13], [0.16, 11.19, 8.68], [2.12, 0.71, 8.69], [7.28, 0.57, 1.92], [10.64, 2.3, 14.11], [5.85, 0.06, 8.99], [7.69, 3.92, 1.0], [13.24, 4.36, 6.27], [8.38, 4.94, 4.69], [5.2, 5.52, 3.11], [4.74, 5.46, 13.93], [10.2, 5.61, 12.48], [14.25, 1.65, 2.88], [0.25, 12.31, 12.22], [12.48, 10.21, 5.91], [4.5, 6.95, 10.08], [1.85, 6.1, 12.46], [13.02, 7.05, 3.69], [2.9, 7.98, 2.58], [8.55, 12.43, 10.2], [8.65, 9.88, 1.01], [1.13, 4.21, 8.54], [1.06, 12.95, 1.28], [12.67, 2.88, 10.19], [7.67, 2.96, 7.52], [5.92, 11.72, 2.14], [10.23, 6.88, 1.11], [9.42, 12.56, 3.16], [10.52, 1.64, 3.48], [4.25, 2.28, 1.65], [10.07, 5.17, 8.13], [3.15, 2.76, 12.43], [3.49, 12.34, 10.06], [2.11, 4.29, 4.27], [12.31, 14.04, 6.11], [0.68, 0.15, 11.94], [9.44, 11.91, 6.41], [2.17, 9.48, 11.22], [6.3, 10.71, 7.72], [13.11, 8.04, 12.73], [1.28, 9.26, 14.35], [6.33, 6.34, 7.16], [4.67, 3.41, 8.7], [10.74, 11.4, 13.08], [4.99, 0.91, 5.51], [0.02, 10.19, 3.13]], "Te": [[10.73, 0.65, 7.76], [8.75, 2.16, 10.86], [6.52, 11.18, 5.1], [0.82, 7.7, 7.0], [0.64, 0.94, 0.59], [6.8, 4.14, 11.17], [13.41, 7.15, 8.99], [12.11, 4.57, 3.98], [6.13, 13.37, 13.04], [3.39, 8.46, 5.06], [11.49, 0.74, 1.32], [13.13, 12.18, 14.13], [8.42, 1.06, 13.35], [6.68, 10.57, 12.26], [10.49, 8.41, 10.16], [1.66, 1.7, 4.53], [10.87, 8.44, 2.98], [12.4, 5.02, 0.56], [3.74, 11.19, 5.07], [7.78, 8.07, 10.56]]}}, "density": {"method": "The volume that VASP's r²SCAN+rVV10 gave after the learned potential's quench.", "known_error": "It was about 4% under the measured density in 32 chalcogenide glasses and films.", "g_per_cm3": 4.74}, "thermal_conductivity": {"method": "Calculated by the harmonic theory of Allen and Feldman, in r²SCAN+rVV10 without spin, by our plane-wave PAW DFT code. That relaxed the cell's atoms again at its volume, to 0.003 eV/Å, and found its force constants by perturbation theory, at 300 eV and Γ. They were interpolated to 4×4×4 wavevectors, with the long-ranged forces of the Born charges. A mode's diffusivity sums its couplings to the others by the heat flux, and we gave that sum's delta function a Gaussian's standard deviation of 0.34 meV, which is four spacings of the lower half of the modes. The modes have Bose–Einstein statistics, and the structure is frozen at every temperature. Anharmonicity, the long free paths of sound waves, any electrons' heat and a film's interfaces are left out.", "known_error": "It usually reads low, and it failed its check on changes. For about 35 chalcogenide glasses and films at room temperature, it gave a median of about 0.75 of the measured value, and 0.6 to 1.15 for eight in ten. Most bulk selenides read about 0.7, as did Ge₂Sb₂Te₅, the best-measured film, while one laboratory's films and two Te-rich glasses mostly read high. It followed the changes among bulk Ge–Ga–Se glasses, but among like tellurides it did worse than assuming none. Other temperatures are unchecked, and many such glasses soften or crystallise below 600 K.", "cautions": ["Some of these results are doubtful; see the notes after them."], "at_300_k_w_per_m_k": 0.148, "along_x_y_and_z_at_300_k_w_per_m_k": [0.152, 0.153, 0.14], "by_temperature_w_per_m_k": {"100 K": 0.136, "150 K": 0.143, "200 K": 0.146, "250 K": 0.148, "300 K": 0.148, "400 K": 0.149, "500 K": 0.15, "600 K": 0.15}, "notes_on_the_results": {"cautions": ["In this cell, some interpolated modes away from Γ are imaginary, and are left out."]}}, "dielectric_response": {"method": "Perturbation theory in r²SCAN+rVV10 by our DFT code, on one shifted k-point, with the ions' part from the harmonic modes at Γ. One soft mode can dominate that part in a cell.", "known_error": "These weren't checked against measurements, and defect levels in a quenched cell's gap can inflate them. In 99 chalcogenide cells the electronic constant was a median 6% above that of a method in VASP, and the static one 9%. In this cell, the program warned that the k-points may be too few for this response.", "electronic_dielectric_constant": 10.9, "static_dielectric_constant": 20.4, "mean_born_charges_e": {"As": 1.88, "Se": -1.32, "Te": 0.48}}, "run_times": ["r²SCAN+rVV10 relaxation, perturbation theory with a field and Allen–Feldman sums in our DFT code (100 atoms): 1,108 s on 16 vCPUs (AMD EPYC)."]}